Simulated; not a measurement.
{"formula": "NdFeO3", "space_group": "Pnma", "property": "the gap in a hybrid made for molecules, with unscreened exchange at long range", "method": {"name": "a long-range corrected hybrid, starting from the crystal as relaxed in r²SCAN+U (U = 2.5 eV on Fe)", "program": "dft", "settings": {"hybrid": "LC-wPBE"}, "run_in": "LC-ωPBE", "as_run": ["The DFT code calculated the crystal as relaxed in r²SCAN+U, with no atom moved and in its magnetic order, in LC-ωPBE, which has no exact exchange at short range and 100% at long range, on PBE."], "in_general": "CAM-B3LYP (Yanai et al., 2004) and LC-ωPBE (Vydrov and Scuseria, 2006) lack a crystal's screening. Spin–orbit coupling and zero-point motion are left out. Allowing for those, in our tests CAM-B3LYP's gaps were 1 to 3 eV too wide in semiconductors and main-group oxides, and LC-ωPBE's 4 to 5, reaching 5 and 7 with partly filled d shells. CAM-B3LYP was within about 1 eV in alkali halides and alkaline-earth fluorides. The DFT code gives the levels and the moments. Our own scripts find the band edges, taking levels between the k-mesh's points from a like hybrid of shorter range.", "caveats": ["The 4f electrons of Nd are held in the core, so these bands lack their levels, some of which may really lie inside a gap.", "Our PAW files hold the 4f electrons of Nd in the core, as those of a trivalent ion, so its 4f moments and levels are left out unless a method treats that shell by name."]}, "notes": ["The DFT code calculated the crystal as relaxed in r²SCAN+U, with no atom moved and in its magnetic order, in LC-ωPBE, which has no exact exchange at short range and 100% at long range, on PBE.", "The 4f electrons of Nd are held in the core, so these bands lack their levels, some of which may really lie inside a gap."], "structure": {"cell": {"a": 5.62, "b": 7.786, "c": 5.458}, "sites": [["Nd", "4c", 0.0526, 0.25, 0.4872], ["Fe", "4a", 0, 0, 0], ["O", "4c", 0.4758, 0.25, 0.5879], ["O", "8d", 0.2065, 0.5468, 0.7064]], "relaxed_in": "r²SCAN+U (U = 2.5 eV on Fe)", "starting_structure": "a measured one from the Crystallography Open Database"}, "values": {"band_gap_by_LC-ωPBE_in_eV": 8.88}, "notes_on_the_results": {"notes": ["Band gap (LC-ωPBE): 8.88 eV, direct, at the zone-boundary point k = (0, 0.5, 0.5). r²SCAN+U's own gap is 2.69 eV, and direct. Here k is in the reciprocal axes of the conventional cell.", "Moments in LC-ωPBE: Fe 4.00 (3.93 before) μB, with a net moment of 0.00 μB per formula unit."]}, "run_times": {"this_calculation": ["LC-ωPBE single point (20 atoms, 36 k-points, spin-polarised): 2.0 min on 16 vCPUs (AMD EPYC).", "The DFT code, double-range-separated hybrid single point with band energies (20 atoms, 36 k-points, bands at 7 k-points, spin-polarised): 5.0 min on 16 vCPUs (AMD EPYC).", "Together these used 1.9 vCPU-hours."]}}